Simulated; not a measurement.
{"formula": "Li2In2SiS6", "space_group": "Cc", "property": "relaxed structure and ground state", "method": {"name": "vdW-DF-cx", "program": "VASP 6.6.1", "in_general": "The crystal is relaxed with density functional theory in VASP, a plane-wave PAW code, using vdW-DF-cx, a nonlocal van der Waals functional, with spin. DFT starts from a learned potential's guess (PET-MAD or PET-OMat) where that lies near the starting structure, and from the starting structure too where the guess goes far. A few collinear magnetic orders are tried wherever a moment survives, and the relaxation keeps the starting symmetry unless such an order lowers it. All this is at 0 K, for perfectly ordered crystals, without zero-point energy, spin–orbit coupling or a Hubbard U. VASP gives the energies, forces and stresses, and our own optimiser moves the atoms and the cell, with the stress corrected for the finite cutoff."}, "structure": {"cell": {"a": 12.065, "b": 6.994, "c": 12.054, "beta": 110.23}, "sites": [["Li", "4a", 0, 0.1018, 0], ["Li", "4a", 0.2116, 0.304, 0.6635], ["In", "4a", 0.0253, 0.3986, 0.313], ["In", "4a", 0.3444, 0.0715, 0.0086], ["Si", "4a", 0.2771, 0.2328, 0.2515], ["S", "4a", 0.0196, 0.2524, 0.4978], ["S", "4a", 0.1992, 0.2666, 0.0651], ["S", "4a", 0.2065, 0.0179, 0.8005], ["S", "4a", 0.2336, 0.4774, 0.334], ["S", "4a", 0.3965, 0.2346, 0.6208], ["S", "4a", 0.4639, 0.2452, 0.3024]], "relaxed_in": "vdW-DF-cx", "starting_structure": "a measured one from the Crystallography Open Database", "before_relaxation": {"space_group": "Cc", "cell": {"a": 12.074, "b": 7.022, "c": 12.08, "beta": 110.06}, "sites": [["Li", "4a", 0, 0.0979, 0], ["Li", "4a", 0.2106, 0.3069, 0.6538], ["In", "4a", 0.0235, 0.402, 0.3089], ["In", "4a", 0.3443, 0.0703, 0.0039], ["Si", "4a", 0.2761, 0.2326, 0.2491], ["S", "4a", 0.0171, 0.2553, 0.4912], ["S", "4a", 0.2023, 0.2611, 0.0637], ["S", "4a", 0.2066, 0.0141, 0.7994], ["S", "4a", 0.2287, 0.4776, 0.3252], ["S", "4a", 0.397, 0.2287, 0.6183], ["S", "4a", 0.4616, 0.2431, 0.3035]]}}, "values": {"volume_Å3_per_atom": 21.69, "density_g_per_cm3": 3.23, "formation_energy_eV_per_atom": -0.901, "band_gap_eV": 2.1, "least_direct_gap_eV": 2.1, "magnetic_order": "none"}, "measured": ["Measured at an unlisted temperature: a = 12.074 Å, b = 7.022 Å, c = 12.080 Å and β = 110.06° (Yin et al., Inorganic Chemistry, 2012; COD 4329223). The relaxed volume is 0.8% smaller. In the measured cell, the relaxed fractional coordinates put every atom within 0.08 Å of its measured place."], "notes_on_the_results": {"notes": ["Relaxed Li₂In₂SiS₆: space group Cc, 22 atoms in the primitive cell, 21.69 Å³ per atom, 3.23 g/cm³", "Neighbours: Li1 and Li2 have 5 S (4 at 2.49 to 2.61 and 1 at 3.19 to 3.21 Å) [more S from 3.71 Å]. In1 and In2 have 4 S at 2.47 to 2.52 Å [InS₄, with angles of 93 to 119°]. Si has 4 S (2 at 2.12 and 2 at 2.13 Å) [SiS₄ tetrahedron, angles 104 to 116°]. S1 and S5 have 2 In at 2.47 to 2.49 Å and 2 Li at 2.49 to 2.51 Å. S2 and S4 have 1 Si at 2.13 Å, 1 In at 2.49 to 2.50 Å and 2 Li (1 at 2.50 to 2.53 and 1 at 3.19 to 3.21 Å). S3 and S6 have 1 Si at 2.12 Å, 1 In at 2.51 to 2.52 Å and 1 Li at 2.51 to 2.61 Å. The shortest Li–Si distance is 3.42 Å, In–Si 3.49 Å, In–In 3.73 Å, Li–In 3.80 Å and Li–Li 3.87 Å.", "DFT ends in this structure both from the starting structure and from a learned potential's guess.", "Formation energy: −0.901 eV per atom, from bcc Li (space group Im-3m), tetragonal In (space group I4/mmm), Si (space group Fd-3m) and orthorhombic S₈ (space group Fddd).", "Magnetism: no moments survive from a start with parallel spins.", "Band gap (vdW-DF-cx): 2.10 eV, direct, at Γ."]}, "run_times": {"this_calculation": ["The learned potential PET-MAD, first guess at the structure, which DFT may not use (22 atoms): 13 s on 4 vCPUs (AMD EPYC).", "VASP, vdW-DF-cx single point, 3 runs (22 atoms): from 99 s (15 k-points, spin-polarised, light settings) to 5.9 min (63 k-points) on 32 vCPUs, summing to 9.4 min.", "The learned potential PET-OMat, finite-difference Hessian to precondition DFT's relaxation, 2 runs (22 atoms): 14 to 15 s each on 4 vCPUs (AMD EPYC).", "VASP, vdW-DF-cx relaxation, 2 runs (22 atoms): 3.6 min (15 k-points, 4 steps) and 4.8 min (9 k-points, 5 steps) on 32 vCPUs (Intel Xeon).", "VASP, vdW-DF-cx single point with band energies (22 atoms, 24 k-points, bands at 59 k-points): 6.2 min on 32 vCPUs (Intel Xeon).", "Together these used 13 vCPU-hours."]}}